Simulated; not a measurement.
{"formula": "VPd9Zn2", "space_group": "P4/mmm", "property": "magnetocrystalline anisotropy and orbital moments", "method": {"name": "r²SCAN with spin–orbit coupling, in the projected form, by second variation, summed by tetrahedra", "program": "dft", "known_error": "On 20 ferromagnetic metals in our tests, given their measured structures and orders, it had the measured easy direction for 16 and the anisotropy constant within a factor of two for 10, but another order can reverse its sign. r²SCAN has no unique form for spins that can tilt. On 60 random magnets with small cells, in the DFT code but with smearing, older PAW data and coarser k-meshes, the spin–orbit part in its multicollinear form, which we trust less, differed from the projected form's by a median of 21%, and had the other sign for 6. In the projected form, second variation came within 10% of self-consistent runs for 56 of the 58 of those that had both."}, "notes": ["In the calculated order, spins are opposed in all of the V–V pairs at 3.85 Å and in none at 5.45 Å. The real crystal's pattern can be another.", "The anisotropy is for 0 K, and includes the dipolar energy. We haven't tested the orbital moments against measurements.", "The remaining notes are on the crystal's structure and ground state.", "r²SCAN can give a metal moments that are too large, or that the real one lacks, and can choose the wrong order."], "structure": {"cell": {"a": 3.855, "c": 11.709}, "sites": [["V", "1a", 0, 0, 0], ["Pd", "1c", 0.5, 0.5, 0], ["Pd", "2e", 0, 0.5, 0.5], ["Pd", "2h", 0.5, 0.5, 0.3305], ["Pd", "4i", 0, 0.5, 0.1628], ["Zn", "2g", 0, 0, 0.3366]], "relaxed_in": "r²SCAN", "starting_structure": "a calculated one from the Alexandria database"}, "values": {"anisotropy_constant_MJ_per_m3": -0.024, "anisotropy_energy_meV_per_magnetic_atom": -0.026, "easy_plane_at_right_angles_to": "c", "direction_is_clear_of_the_k_point_error": false, "orbital_moments_μB": {"spins along c": {"V": 0.021}, "spins along a": {"V": 0.018}}}, "ground_state": {"method": "r²SCAN", "program": "dft", "energy_above_hull_meV_per_atom": 27, "magnetic_order": "antiferromagnetic"}, "notes_on_the_results": {"notes": ["Spin–orbit coupling is added to the collinear state by second variation. In r²SCAN the spin moments within atomic spheres are V ±1.41 μB.", "The spins come out lying in the plane at right angles to c. Along c they cost 0.0257 meV per magnetic atom more, so K = −0.0236 MJ/m³, to within about 0.0177 from the k-points and how they are summed. K is too near its error, so which direction is easier isn't settled.", "In meV per magnetic atom, the energy along a less that along c is made of −0.0247 from spin–orbit coupling in second variation with smearing, −0.0050 from removing the smearing and +0.0040 from the dipolar fields between the atoms (without a sample's shape). Half the change in each element's spin–orbit energy is V −0.0125, Pd −0.0122, Zn −0.0012. That splits what two elements cause together equally between them, and would add up to the first part if second order were exact.", "Orbital moments are means over a site's atoms, projected on orthogonalised (Löwdin) atomic orbitals, in second variation, and positive where parallel to the atom's spin.", "The dipolar part is summed over the spin density of the run without spin–orbit coupling. It leaves out each atom's field on itself, taking an atom to be all the points that lie nearest to it. With touching spheres as the atoms, it would be +0.0038 meV per magnetic atom, in place of +0.0040.", "In its projected form, r²SCAN sees the spin density only along the direction that is being tested, so a tilt of the spins away from that direction has no exchange field.", "The finest k-mesh has 1,176 points. The directions' energies are summed on it by tetrahedra, which have no smearing but converge more slowly with the k-mesh. The density, the spin and orbital moments and the elements' shares have a Gaussian smearing of 0.1 eV. The PAW data and the cutoff, of 429 eV, are the defaults of the DFT code."]}, "run_times": {"this_property": ["r²SCAN single point (24 atoms, 147 k-points, spin-polarised): 26 s on 8 vCPUs (Intel Xeon).", "NumPy and SciPy, dipolar sum over the spin density: 8 s on 8 vCPUs (Intel Xeon).", "r²SCAN single point with force-theorem magnetic anisotropy, continued from the converged state (24 atoms, 147 k-points, 1,176-point k-mesh for the non-self-consistent bands, spin-polarised): 6.2 min on 8 vCPUs (Intel Xeon).", "Together these used 54 vCPU-minutes."]}}